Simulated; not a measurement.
{"material": "amorphous SiO₂/largely crystalline HfO₂ with an oxide layer of Ti, at 10.9×10¹⁴ cations/cm²", "family": "thinner and thicker dipole layers between amorphous silica and largely crystalline hafnia", "design": {"dopant": "Ti", "codopant": null, "share": 50, "cations": 12}, "added_cations_1e14_per_cm2": {"Ti": 10.88}, "method": "Learned potentials made this structure. NEP89 quenched the two films, and PET-MAD relaxed them, and then, with every mass set to 25 u, melted the middle of the stack at 5000 K, held it at 3200 K for 4.5 ps, cooled it to 1400 K in 9 ps and then to 100 K, and relaxed it. r²SCAN at 500 eV (PAW, Γ point, dipole correction) then relaxed it for up to 12 steps, towards 0.12 eV/Å. Atoms tagged 0 stayed where the potentials put them, and those tagged 2 moved as one body. The undoped stacks' and crystalline oxides' values were calculated beforehand in the DFT code, with the same PAW files. A threshold shift is the vacuum step of a blank, which is the same stack with a layer of HfO₂, less this stack's. The blank's layer has as many cations as this one. What HSE06 adds to the blank is taken from a blank with eight. No cell was tested for whether bonds still join the silica to the hafnia.", "check_against_measurements": "At this dose the method failed its check. With La, Al and Y, mean shifts from the blank were 0.37 V off, where predicting no shift gives 0.29, though the three came out in the measured order. From the stack with no layer, which wasn't the check's zero, they were 0.20 V off. The measured values were interpolated or scaled from other doses, and the other elements and quantities are unchecked at this one. Measured with Ti alone, in other stacks: about +0.25 V for 1 nm of its oxide (Maeng et al., Applied Physics Letters 96, 082905, 2010).", "limits": "There is no silicon channel, gate metal or fixed charge, and the layer was put at the interface by hand. The potentials have no explicit long-range electrostatics. PET-MAD's energies favour large dipoles more than r²SCAN's do, so it probably exaggerates differences between layers. The slab's free faces can set its gap. The melt's height is fixed by an assumed volume for each oxide, which the added thickness mostly repeats.", "note": "This is one small glass. Its step scatters from glass to glass by 0.6 to 1.2 V, depending on the layer, so only the mean of many is a prediction. A state's shares are as the DFT code divides it among the atoms, and another division would give other shares.", "zero_of_the_shifts": "The blank only adds HfO₂ to HfO₂, which should shift nothing, yet its vacuum step lies 0.41 ± 0.05 V from that of the stack with no layer, for an unknown cause. So the zero of these shifts is unsure by about that much, and those from the blank were mostly more negative than the measured ones. This layer's mean shift is negative from the blank and positive from the stack with no layer, so the calculation doesn't show which way it moves a threshold.", "threshold_shift_of_all_cells_V": {"mean": -0.198, "standard_error": 0.073, "cells": 126, "mean_from_the_stack_with_no_layer": 0.211}, "r2SCAN": {"vacuum_step_hafnia_less_silica_eV": -1.416, "slab_gap_eV": 2.953, "highest_filled_state_shares": {"Si": 0.0, "O": 0.96, "Hf": 0.04, "Ti": 0.0}, "lowest_empty_state_shares": {"Si": 0.0, "O": 0.19, "Hf": 0.02, "Ti": 0.79}, "threshold_shift_V": -0.407, "largest_force_left_eV_per_angstrom": 0.109, "dopants": {"Ti": {"effective_coordination_number": 4.44, "oxygen_bond_angstrom": 1.871, "share_of_its_oxygens_on_Si": 0.27, "share_of_its_oxygens_on_Hf": 0.49}}, "Si_O_Si_bridges": 43, "oxygens_on_one_Si": 10, "O_O_bonds": 0}, "structure_from_the_learned_potentials": {"cell_angstrom": [10.5, 10.5, 30.0], "elements": "Si Si Si O O O O O Si O O O O O O O O O Si O Si O O O Si O O O O O Si O Si O O Si Si O Si Si Si O O O Si O O O Si O O Si O Si Si O O O O O O O O Si O O O Si Si O Si Si Hf O O Hf Hf O Hf O O O O O O Hf O Hf O Hf Hf O O Hf Hf O O O O Hf O O Hf O O O O Hf Hf Hf O Hf O O O O O Hf O O O O O Hf O Hf Hf O Hf O O O Hf O Hf O O O O O Hf O O O O Ti Ti O O O O O Ti O O O O O Ti O O O O Ti Ti O O Ti Ti O O O Ti O O Ti O Ti Ti O", "tags": "101000110010010110110100101010110101100011110110011011010001100101011000122122212221121222221212122211121121112211112121112121221111222221211121111111111111111111111111111111111111", "positions_angstrom": [[3.911, 9.595, 12.563], [5.356, 6.507, 5.724], [5.578, 1.504, 9.016], [4.18, 5.397, 5.564], [1.628, 4.806, 5.492], [1.114, 8.47, 7.658], [4.754, 2.222, 10.181], [8.299, 3.517, 11.548], [8.049, 5.33, 5.936], [6.78, 2.412, 8.389], [0.976, 10.374, 12.457], [6.089, 2.103, 5.872], [2.906, 4.525, 7.788], [4.39, 4.898, 9.834], [0.042, 10.028, 5.86], [10.11, 2.048, 12.696], [8.7, 6.137, 12.028], [6.75, 5.894, 5.131], [3.144, 5.555, 8.993], [7.493, 8.633, 11.052], [1.043, 8.726, 6.066], [5.393, 8.126, 9.674], [2.514, 9.02, 5.507], [9.442, 9.755, 8.192], [0.477, 1.87, 9.311], [4.476, 9.098, 7.411], [3.638, 8.103, 13.114], [7.927, 3.803, 6.445], [1.614, 1.028, 10.082], [8.487, 1.21, 6.642], [8.944, 2.029, 11.552], [0.936, 3.396, 9.404], [0.017, 8.71, 8.816], [0.195, 4.58, 11.626], [3.513, 2.834, 5.851], [4.282, 3.601, 10.833], [0.192, 0.786, 13.535], [0.571, 7.324, 5.406], [4.574, 1.642, 6.224], [4.758, 7.742, 8.244], [5.358, 4.924, 13.117], [1.127, 1.269, 14.78], [6.189, 0.107, 9.558], [7.9, 0.844, 11.871], [0.358, 5.767, 5.845], [9.564, 1.701, 10.084], [0.7, 9.114, 10.199], [5.62, 6.753, 7.307], [9.351, 6.058, 8.371], [1.908, 5.667, 10.019], [8.981, 5.024, 9.56], [4.083, 9.208, 5.83], [7.426, 8.448, 13.818], [1.438, 4.266, 10.671], [9.804, 0.37, 7.064], [9.664, 7.405, 9.163], [4.896, 7.964, 5.105], [0.142, 5.61, 7.466], [4.504, 1.344, 7.828], [9.404, 10.396, 14.007], [3.506, 0.172, 13.687], [0.369, 1.413, 7.768], [4.37, 0.25, 5.406], [9.149, 4.849, 11.174], [9.456, 5.36, 5.11], [3.108, 9.734, 11.158], [3.315, 7.041, 8.411], [1.585, 10.198, 10.983], [6.11, 9.322, 10.519], [8.207, 6.273, 7.257], [3.06, 4.377, 6.164], [7.349, 2.369, 6.853], [2.47, 5.677, 17.406], [9.846, 5.272, 24.838], [6.35, 8.079, 24.894], [5.595, 9.92, 20.822], [1.1, 9.23, 24.463], [9.848, 0.022, 24.84], [8.097, 3.979, 24.468], [6.64, 6.523, 21.221], [1.098, 7.76, 23.072], [1.097, 5.236, 22.88], [2.847, 5.272, 24.834], [8.998, 1.084, 18.379], [6.795, 0.935, 14.356], [2.848, 1.396, 23.364], [5.456, 9.705, 11.992], [8.1, 9.229, 24.467], [6.345, 2.829, 24.895], [6.347, 1.393, 23.369], [1.098, 3.98, 24.462], [8.096, 2.508, 23.081], [5.784, 4.216, 20.554], [2.849, 6.646, 23.364], [8.781, 5.944, 17.452], [4.607, 10.485, 22.882], [5.999, 1.406, 21.232], [2.849, 8.082, 24.89], [4.604, 5.236, 22.882], [4.599, 3.98, 24.465], [1.155, 5.34, 18.812], [2.67, 6.605, 21.298], [0.685, 10.184, 20.812], [8.099, 7.759, 23.078], [4.684, 8.094, 20.458], [8.388, 7.663, 18.351], [8.097, 5.233, 22.884], [4.522, 5.969, 20.677], [8.361, 7.528, 20.398], [8.662, 9.678, 18.18], [4.601, 7.76, 23.076], [9.846, 1.394, 23.367], [9.274, 2.38, 15.884], [8.044, 2.933, 19.545], [4.283, 1.644, 15.773], [1.925, 3.899, 16.36], [8.098, 10.484, 22.885], [3.753, 8.406, 18.675], [6.348, 5.27, 24.841], [9.962, 6.6, 21.272], [10.217, 3.275, 17.973], [2.261, 9.458, 19.826], [1.097, 10.485, 22.88], [7.79, 4.413, 20.856], [9.851, 8.082, 24.89], [2.742, 0.696, 18.796], [4.602, 9.23, 24.465], [1.096, 2.509, 23.073], [1.197, 5.216, 20.76], [1.759, 9.145, 15.113], [2.999, 1.344, 21.16], [9.794, 9.073, 20.034], [6.35, 6.644, 23.368], [4.599, 2.51, 23.075], [9.848, 6.645, 23.366], [6.349, 0.02, 24.843], [2.85, 0.022, 24.833], [3.861, 2.477, 18.64], [2.846, 2.832, 24.888], [9.795, 1.19, 21.283], [4.408, 2.664, 20.642], [2.03, 7.65, 17.773], [9.849, 2.832, 24.892], [4.653, 10.41, 19.226], [5.327, 3.751, 12.044], [6.2, 8.259, 16.168], [3.56, 6.812, 14.353], [0.892, 1.175, 19.44], [7.314, 9.77, 16.624], [5.046, 9.527, 15.488], [4.413, 4.525, 16.771], [8.368, 5.602, 19.458], [7.739, 10.28, 13.352], [10.349, 6.527, 16.444], [7.359, 6.616, 16.168], [3.914, 6.23, 18.77], [3.094, 4.218, 20.734], [6.61, 1.806, 17.144], [3.534, 2.876, 16.822], [6.224, 4.449, 14.423], [5.063, 6.76, 15.406], [10.076, 3.853, 20.839], [5.503, 8.082, 17.734], [8.216, 2.55, 17.415], [9.831, 2.331, 19.818], [7.499, 4.344, 17.063], [1.99, 1.545, 17.037], [0.507, 2.605, 16.474], [7.415, 7.349, 12.372], [7.282, 9.314, 20.042], [5.97, 6.293, 12.496], [10.264, 9.29, 17.083], [6.087, 5.172, 16.04], [2.234, 6.559, 15.521], [3.147, 9.929, 17.254], [0.886, 8.08, 16.401], [3.82, 5.221, 13.545], [2.714, 0.108, 15.399], [5.976, 0.613, 15.885], [2.73, 3.54, 11.341]]}, "structure_after_r2SCAN": {"cell_angstrom": [10.5, 10.5, 30.0], "elements": "Si Si Si O O O O O Si O O O O O O O O O Si O Si O O O Si O O O O O Si O Si O O Si Si O Si Si Si O O O Si O O O Si O O Si O Si Si O O O O O O O O Si O O O Si Si O Si Si Hf O O Hf Hf O Hf O O O O O O Hf O Hf O Hf Hf O O Hf Hf O O O O Hf O O Hf O O O O Hf Hf Hf O Hf O O O O O Hf O O O O O Hf O Hf Hf O Hf O O O Hf O Hf O O O O O Hf O O O O Ti Ti O O O O O Ti O O O O O Ti O O O O Ti Ti O O Ti Ti O O O Ti O O Ti O Ti Ti O", "tags": "101000110010010110110100101010110101100011110110011011010001100101011000122122212221121222221212122211121121112211112121112121221111222221211121111111111111111111111111111111111111", "positions_angstrom": [[3.85, 9.584, 12.634], [5.356, 6.507, 5.724], [5.562, 1.528, 9.026], [4.18, 5.397, 5.564], [1.628, 4.806, 5.492], [1.114, 8.47, 7.658], [4.745, 2.279, 10.172], [8.27, 3.534, 11.552], [8.049, 5.33, 5.936], [6.78, 2.412, 8.389], [0.894, 10.39, 12.486], [6.089, 2.103, 5.872], [2.906, 4.525, 7.788], [4.377, 4.937, 9.862], [0.042, 10.028, 5.86], [10.076, 2.081, 12.716], [8.675, 6.153, 12.03], [6.75, 5.894, 5.131], [3.132, 5.56, 8.994], [7.44, 8.65, 11.078], [1.043, 8.726, 6.066], [5.362, 8.138, 9.686], [2.514, 9.02, 5.507], [9.442, 9.755, 8.192], [0.454, 1.871, 9.319], [4.476, 9.098, 7.411], [3.571, 8.098, 13.191], [7.927, 3.803, 6.445], [1.572, 1.031, 10.117], [8.487, 1.21, 6.642], [8.916, 2.045, 11.566], [0.916, 3.395, 9.406], [0.017, 8.71, 8.816], [0.173, 4.589, 11.623], [3.513, 2.834, 5.851], [4.267, 3.64, 10.856], [0.148, 0.827, 13.574], [0.571, 7.324, 5.406], [4.574, 1.642, 6.224], [4.758, 7.742, 8.244], [5.341, 4.922, 13.189], [1.092, 1.31, 14.815], [6.134, 0.135, 9.62], [7.877, 0.859, 11.907], [0.358, 5.767, 5.845], [9.537, 1.712, 10.096], [0.678, 9.115, 10.211], [5.62, 6.753, 7.307], [9.351, 6.058, 8.371], [1.881, 5.671, 10.002], [8.972, 5.028, 9.56], [4.083, 9.208, 5.83], [7.443, 8.468, 13.828], [1.415, 4.275, 10.664], [9.804, 0.37, 7.064], [9.664, 7.406, 9.159], [4.896, 7.964, 5.105], [0.142, 5.61, 7.466], [4.504, 1.344, 7.828], [9.365, 10.454, 14.085], [3.454, 0.157, 13.769], [0.369, 1.413, 7.768], [4.37, 0.25, 5.406], [9.128, 4.861, 11.176], [9.456, 5.36, 5.11], [3.046, 9.741, 11.234], [3.315, 7.041, 8.411], [1.53, 10.205, 11.022], [6.05, 9.333, 10.558], [8.207, 6.273, 7.257], [3.06, 4.377, 6.164], [7.349, 2.369, 6.853], [2.446, 5.702, 17.532], [9.823, 5.294, 24.949], [6.327, 8.101, 25.004], [5.551, 9.957, 20.911], [1.077, 9.252, 24.573], [9.825, 0.044, 24.95], [8.074, 4.002, 24.578], [6.623, 6.559, 21.33], [1.075, 7.782, 23.183], [1.074, 5.258, 22.991], [2.824, 5.294, 24.944], [8.947, 1.124, 18.495], [6.754, 0.945, 14.402], [2.825, 1.419, 23.474], [5.392, 9.678, 12.041], [8.077, 9.251, 24.578], [6.322, 2.852, 25.005], [6.324, 1.415, 23.48], [1.074, 4.002, 24.573], [8.073, 2.531, 23.191], [5.772, 4.243, 20.661], [2.826, 6.668, 23.475], [8.758, 6.0, 17.549], [4.583, 10.508, 22.992], [5.965, 1.431, 21.338], [2.826, 8.104, 25.0], [4.58, 5.259, 22.993], [4.575, 4.002, 24.575], [1.125, 5.357, 18.927], [2.645, 6.634, 21.405], [0.672, 10.222, 20.918], [8.076, 7.781, 23.189], [4.658, 8.115, 20.566], [8.373, 7.707, 18.458], [8.074, 5.255, 22.994], [4.509, 5.995, 20.791], [8.342, 7.564, 20.499], [8.614, 9.72, 18.3], [4.578, 7.783, 23.186], [9.823, 1.416, 23.477], [9.256, 2.425, 15.977], [8.035, 2.989, 19.638], [4.256, 1.654, 15.853], [1.928, 3.939, 16.48], [8.074, 10.506, 22.995], [3.704, 8.423, 18.797], [6.324, 5.292, 24.952], [9.933, 6.619, 21.379], [10.235, 3.268, 18.074], [2.23, 9.503, 19.91], [1.073, 10.508, 22.991], [7.784, 4.458, 20.956], [9.828, 8.104, 25.001], [2.71, 0.726, 18.86], [4.579, 9.252, 24.575], [1.073, 2.531, 23.184], [1.171, 5.24, 20.876], [1.672, 9.183, 15.204], [2.988, 1.362, 21.257], [9.764, 9.122, 20.161], [6.326, 6.666, 23.478], [4.576, 2.533, 23.185], [9.824, 6.667, 23.476], [6.326, 0.042, 24.954], [2.826, 0.045, 24.943], [3.842, 2.499, 18.723], [2.823, 2.854, 24.999], [9.783, 1.215, 21.387], [4.382, 2.701, 20.742], [1.982, 7.664, 17.916], [9.825, 2.854, 25.002], [4.618, 10.419, 19.305], [5.293, 3.774, 12.087], [6.166, 8.28, 16.257], [3.547, 6.803, 14.441], [0.867, 1.199, 19.528], [7.28, 9.781, 16.729], [5.046, 9.548, 15.535], [4.44, 4.545, 16.845], [8.346, 5.642, 19.552], [7.718, 10.304, 13.398], [10.336, 6.578, 16.548], [7.347, 6.653, 16.264], [3.89, 6.232, 18.886], [3.065, 4.238, 20.856], [6.608, 1.834, 17.188], [3.544, 2.908, 16.904], [6.232, 4.446, 14.482], [5.095, 6.768, 15.425], [10.06, 3.872, 20.949], [5.428, 8.088, 17.797], [8.201, 2.586, 17.502], [9.809, 2.352, 19.917], [7.506, 4.388, 17.153], [1.972, 1.57, 17.09], [0.499, 2.649, 16.558], [7.385, 7.364, 12.392], [7.24, 9.339, 20.135], [5.936, 6.306, 12.572], [10.25, 9.344, 17.241], [6.096, 5.186, 16.103], [2.278, 6.614, 15.67], [3.102, 9.938, 17.328], [0.857, 8.135, 16.534], [3.806, 5.196, 13.656], [2.646, 0.138, 15.475], [5.955, 0.63, 15.942], [2.71, 3.568, 11.35]]}, "run_times": ["melt and quench of 2 cells with the learned potential PET-MAD, 64 runs (180 atoms): 2,387 to 5,662 s each on 4 vCPUs (AMD EPYC, Intel Xeon).", "r²SCAN relaxation, 128 runs (180 atoms): 97 to 650 s each on 16 vCPUs (AMD EPYC, Intel Xeon).", "HSE06 single point, 4 runs (180 atoms): 464 to 600 s each on 16 vCPUs (AMD EPYC)."]}